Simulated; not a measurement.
{"formula": "Os2Ge3", "space_group": "Pbcn", "property": "band gap", "method": {"name": "HSE06, without phonons or spin–orbit coupling, but for the values that name the coupling", "program": "dft", "known_error": "In our tests on 13 compounds of Ru, Rh or Os without moments, to which it gave under 2.3 eV, HSE06's gap was always wider than the measured one, by 0.35 eV on average."}, "notes": ["The change that spin–orbit coupling makes to the gap is from HSE06 made self-consistent with it.", "HSE06's band edges weren't searched for again with the coupling, so its gap with that may really be narrower."], "caution": "The crystal's structure or ground state is in some doubt; see the notes after the results.", "values": {"band_gap_eV": 1.28, "gap_type": "direct", "valence_top_at": "Γ", "conduction_bottom_at": "Γ", "least_direct_gap_eV": 1.28, "band_gap_with_spin_orbit_eV": 1.18, "least_direct_gap_with_spin_orbit_eV": 1.18}, "structure": {"cell": {"a": 11.534, "b": 9.259, "c": 5.772}, "sites": [["Os", "4c", 0, 0.039, 0.25], ["Os", "4c", 0, 0.5755, 0.25], ["Os", "8d", 0.2452, 0.1869, 0.2415], ["Ge", "8d", 0.0737, 0.2119, 0.9563], ["Ge", "8d", 0.1318, 0.3953, 0.4012], ["Ge", "8d", 0.1787, 0.0655, 0.5913]], "relaxed_in": "r²SCAN", "starting_structure": "a calculated one from the Materials Project"}, "ground_state": {"method": "r²SCAN", "program": "dft", "energy_above_hull_meV_per_atom": 0, "band_gap_eV": 0.9, "band_gap_with_spin_orbit_eV": 0.78, "magnetic_order": "none"}, "notes_on_the_results": {"notes": ["The remaining notes are on the crystal's structure and ground state.", "The ground state's band edges weren't searched for again with spin–orbit coupling, so its gap with that may be too wide."]}, "run_times": {"this_property": ["HSE06 single point with band energies (40 atoms, 16 k-points, bands at 7 k-points): 39 s on 32 vCPUs (AMD EPYC).", "HSE06 single point (40 atoms, 8 k-points): 28 s on 16 vCPUs (AMD EPYC).", "HSE06+SOC single point (40 atoms, 8 k-points): 2.2 min on 32 vCPUs (AMD EPYC).", "Together these used 98 vCPU-minutes."]}}